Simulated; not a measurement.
{"formula": "TiV2Mn3", "space_group": "P4/mmm", "property": "magnetic moments under pressure", "method": {"name": "r²SCAN, from cells of slightly less and more volume with the shape and atoms relaxed, at 0 K", "program": "dft", "known_error": "In our tests of r²SCAN on three strongly magnetic metals, the net moment's fall with pressure was within 12% of the measured one in two of them, but three times too small in YFe₂, and in 29 crystals whose d ln m/d ln V was 1 or more, another meta-GGA found no magnetic order in half, and typically differed by a factor of two in the rest."}, "notes": ["r²SCAN can give V, Cr or Mn moments that are too large, or that the real metal lacks, and may then make it far too soft. In one test, on ten metals in which a third or more of the atoms were of those elements and had at least 1 μB, three bulk moduli were 24 to 43% below the measured ones, and the rest within 18%.", "The remaining notes are on the crystal's structure and ground state.", "r²SCAN can give a metal moments that are too large, or that the real one lacks, and can choose the wrong order.", "r²SCAN's large moments on V made several metals' volumes over 5% too large in our tests."], "structure": {"cell": {"a": 2.971, "c": 9.04}, "sites": [["Ti", "1a", 0, 0, 0], ["V", "2g", 0, 0, 0.3336], ["Mn", "1d", 0.5, 0.5, 0.5], ["Mn", "2h", 0.5, 0.5, 0.1772]], "relaxed_in": "r²SCAN", "starting_structure": "a calculated one from the Open Quantum Materials Database"}, "values": {"log_moment_slope_with_log_volume": 3.36, "hydrostatic_bulk_modulus_GPa": 49.3}, "ground_state": {"method": "r²SCAN", "program": "dft", "energy_above_hull_meV_per_atom": 0, "magnetic_order": "ferrimagnetic"}, "notes_on_the_results": {"notes": ["With 0.5% less and more volume (steps of 0.005 in ln V), and the shape and atoms relaxed, in the same magnetic order, the pressure changes by +0.261 and −0.232 GPa, which is a bulk modulus of 49.3 GPa. Each 1% of volume changes a by 0.25% and c by 0.51%.", "The integral of the spin density's size, which is 2.19 μB per atom, changes by −1.69% when squeezed and by +1.67% when stretched, so d ln m/d ln V is 3.36. The net moment changes by −0.0496 and +0.0534 μB per formula unit.", "The usual steps of 2%, with a looser tolerance on the forces, were set aside, since their modulus differed from the one that their energies imply. The cause may be numerical, but these results may also hold only for small changes of volume. Even at the small step the two sides' moduli differ by about a tenth or more, so their mean is rough.", "Its elastic constants, which are themselves uncertain, give a hydrostatic bulk modulus that differs by over 5%, so the modulus and any slopes are rough.", "The three cells that give the values were all relaxed in the DFT code. The run times, inputs and messages also cover those of the larger steps."]}, "run_times": {"this_property": ["r²SCAN relaxation in a fixed cell, 7 runs (6 atoms, 1,152 k-points, spin-polarised): from 10 s (1 step) to 23 s (4 steps) on 16 vCPUs (AMD EPYC), summing to 1.7 min.", "r²SCAN relaxation in a fixed cell, 5 runs (6 atoms, 1,152 k-points, spin-polarised): from 24 s (1 step) to 47 s (4 steps) on 4 vCPUs (Intel Xeon), summing to 3.0 min.", "Together these used 39 vCPU-minutes."]}}